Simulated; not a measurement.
{"formula": "Sc4Au3Ga", "space_group": "R-3m", "property": "Mössbauer parameters", "of": {"nucleus": "197Au"}, "method": {"name": "r²SCAN", "program": "dft", "known_error": "Those of linear gold(I) were 11 to 38% too small, and those of square-planar gold(III) up to 1.9 mm/s off, most of all where the measured one is near zero."}, "notes": ["Spin–orbit coupling is left out, which can move the gradients at and beside Au. In our tests it moved some heavy elements' by next to nothing, and Bi's in Bi₂Se₃ by over half.", "The line was fitted to shifts from −1.47 to +2.45 mm/s, so one outside that range may be further off."], "caution": "Some of these results are doubtful; see the notes after them.", "structure": {"cell": {"a": 4.773, "c": 23.452}, "sites": [["Sc", "6c", 0, 0, 0.1235], ["Sc", "6c", 0, 0, 0.3742], ["Au", "3a", 0, 0, 0], ["Au", "6c", 0, 0, 0.244], ["Ga", "3b", 0, 0, 0.5]], "relaxed_in": "r²SCAN", "starting_structure": "a calculated one from the Alexandria database"}, "values": {"sites": {"Au1": {"isomer_shift_mm_per_s": null, "quadrupole_splitting_mm_per_s": 0.23, "Vzz_1e21_V_per_m2": 2.17, "asymmetry": 0, "Vzz_axis": "along c (towards a neighbouring Sc)"}, "Au2": {"isomer_shift_mm_per_s": null, "quadrupole_splitting_mm_per_s": 0.25, "Vzz_1e21_V_per_m2": 2.37, "asymmetry": 0, "Vzz_axis": "along c (towards a neighbouring Sc)"}}}, "ground_state": {"method": "r²SCAN", "program": "dft", "energy_above_hull_meV_per_atom": 10, "magnetic_order": "none"}, "notes_on_the_results": {"notes": ["The parameters are for atoms at rest. Velocities are for the γ ray of 77.3 keV. The splitting has the sign of eQVzz, for the ground level's tabulated quadrupole moment Q of +547 mb (Stone, IAEA, INDC(NDS)-0833, 2021). A site's number counts its element's sites in the structure's order.", "At Au1 the isomer shift comes out as +6.16 mm/s.", "At Au1, a coarser mesh of k-points changes the quadrupole splitting by 0.02 mm/s.", "At Au2 the isomer shift comes out as +5.41 mm/s.", "By Löwdin's projections in the DFT code, Au1's d orbitals hold 9.59 electrons, and dxy + dx²−y² − (dxz + dyz)/2 − dz² is 0.00, with z along the axis of Vzz; Au2's d orbitals hold 9.58 electrons, and dxy + dx²−y² − (dxz + dyz)/2 − dz² is 0.00, with z along the axis of Vzz. These counts move charge from anions to cations, so they compare only between sites with like neighbours, and to about 0.03 electron. A positive imbalance makes Vzz more positive, but uneven p orbitals, which aren't counted, often outweigh it.", "The isomer shift is against a source in Pt, from the density at the nucleus by a straight line that is fitted to the measured shifts of 12 sites. It misses those by nearly a fifth of their range, so the shift isn't given as a value."]}, "run_times": {"this_property": ["r²SCAN single point with electric field gradients (8 atoms, 2,916 k-points): 4.1 min on 4 vCPUs (Intel Xeon).", "r²SCAN single point with electric field gradients on a coarser k-mesh as a check (8 atoms, 1,323 k-points): 86 s on 4 vCPUs (Intel Xeon).", "r²SCAN single point (8 atoms, 784 k-points): 23 s on 4 vCPUs (Intel Xeon).", "Together these used 24 vCPU-minutes."]}}